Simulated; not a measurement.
{"step": "MoCp2* → Mo(cyclo[CCHCHCHCH])(Cp)* + H*", "abbreviations": {"Cp": "cyclopentadienyl, C5H5"}, "face": "hexagonal MoSi₂(10-11)", "about": "Part of a network of reactions for the thermal atomic layer deposition of MoSi2 on itself. The slab was cut from the crystal at rev-vdW-DF2's lattice (a = 4.612, c = 6.600 Å), and is 6.8 Å thick, with its lowest 45% of atoms held and Si outermost. In rev-vdW-DF2 it had the lowest surface energy, by only 0.7%, of 24 endings of 6 low-index faces that aren't polar, each in its smallest cell, at chemical potentials midway between those of the film's equilibria with its two neighbouring solids. In rev-vdW-DF2's tests of this slab with Cl, CO and an adatom, a finer k-mesh than the energies' moved an energy of adsorption by up to 0.02 eV (1.5%), a wider cell (where the site was the same) by 0.02 eV (1.3%), and more held layers by 0.03 eV (2.0%), where the percentages are of those energies' mean size. The solid MoSi2 of a cycle's reactions is the usual form, against which this one's static energy is +0.028 eV an atom in rev-vdW-DF2. The film is taken to be this form of the crystal, though it may grow in another, or be amorphous.", "method": "Plane-wave PAW DFT in our DFT code. rev-vdW-DF2 made the structures and vibrations, from starts that learned potentials proposed, and r²SCAN+rVV10, optB88-vdW and RPBE are single points on those structures. optB88-vdW is close kin to rev-vdW-DF2, so their agreement shows little, and RPBE has no dispersion, so it binds large fragments too weakly. A star marks what is adsorbed. Each fragment is alone in its cell on a clean face, where a film that grows is crowded and rough. Energies are electronic, with no zero-point energy unless they say so. The slab is Mo30Si70, with its lowest 45 atoms held, in a cell of 1.78 nm² by 25 Å, with a dipole correction. Its k-mesh is 2×2 shifted for structures and 2×2 shifted for energies, which are extrapolated from a Gaussian smearing of 0.2 eV. Each energy had a search for lower electronic states. rev-vdW-DF2's also tested for a magnet, and the other methods have spin only where it found one. Wavenumbers are with the slab held still, so by the reduced mass the stretch of a bond to one of its atoms is too low, by up to about half where that atom is much the lighter. Reactants and products are each at their lowest found, and apart, from runs that aren't among those timed here. Atoms count as bonded within 1.22 times the sum of their covalent radii plus 0.1 Å, and hollows of different stacking aren't told apart.", "search": "The learned potential PET-MAD began 18 scans and 40 guesses with the bonds half made, and refined the lowest, which it also tried at 24 other places. Another learned potential climbed from 32 copies of the lowest tops. DFT tried 3 of the lowest paths, and a lower one may exist. Moves between sites and conformers are taken to be faster than the step. One calculator jumped between all these structures, which is the likely cause of any warning on its trajectory's energy.", "known_errors": ["Against 15 barriers of small molecules on Ru, Rh, Ir and NiAl, derived from measurements (three are those of functionals that match molecular beams, one of them RPBE), the mean absolute error was 0.41 eV (46% of the mean size) in rev-vdW-DF2, 0.50 (55%) in r²SCAN+rVV10, 0.35 (39%) in optB88-vdW and 0.16 (18%) in RPBE. On average rev-vdW-DF2 put the 7 from the gas 0.56 eV (77%) too low, the 5 splittings on the surface 0.29 eV (31%) too low and the 3 recombinations 0.28 eV (22%) too high. In rev-vdW-DF2, 29 differences between them of over 0.2 eV (0.87 on average) were 58% off, and 86% had the right sign. So rev-vdW-DF2 missed our pass mark (0.2 eV and 25%, with differences under 50% off and 85% right in sign). RPBE met it. Trends between faces are barely tested. No measured case had a halogen, a precursor or a large ligand, or was on Mo or a silicide.", "In all 26 whole reactions that were checked against tabulated enthalpies (of metal halides, carbonyls and RuO₄), all four methods put the way from the gaseous precursor to the film too far uphill, by a mean 1.6 to 1.9 eV a molecule (47% to 57% of the mean size). Their spread doesn't show this error, and how it's shared among the steps is unknown.", "A random 162 steps were searched again on PET-MAD alone, about three times as hard and from another seed. In rev-vdW-DF2 its top was over 0.1 eV lower (about 14% of a typical barrier) in 24, and that much higher in 11. Only 10 of the lower ones were converged saddles that lead to the products, and those were at most 0.5 eV lower.", "As a test of the program alone, VASP made r²SCAN+rVV10 single points on the same structures for 1099 steps of smaller fragments without spin. Its barriers differed from our DFT code's by a mean 0.004 eV (0.6% of their mean size), and by at most 0.03."], "outcome": "The top is a saddle that was converged on DFT's forces, with a negative curvature along its mode. DFT relaxations from its two sides gave the structures before and after it. Those could stop at 0.05 eV/Å, so either may be a shelf and no true minimum.", "reaction_energy_eV": {"rev-vdW-DF2": -0.19, "r²SCAN+rVV10": -0.23, "optB88-vdW": -0.28, "RPBE": -0.61, "range": "0.42 eV, 128% of their mean size (0.09 eV without RPBE)", "signs": "agree"}, "in_rev-vdW-DF2": {"apart": {"MoCp2*": "Mo to 1 Mo and 4 Si; C to 1 Si; C to 1 Mo; C to 1 Mo and 1 Si", "Mo(cyclo[CCHCHCHCH])(Cp)*": "Mo to 1 Mo and 4 Si; C to 1 Si (×2)", "H*": "H to 1 Mo and 1 Si"}, "along_the_path": {"before": {"eV_against_the_top_on_the_structures_mesh": -0.01, "parting_C18–H19_Å": 1.27, "bonded": "Mo to 1 Mo and 3 Si; C to 1 Mo; H to 1 Mo; C to 1 Si"}, "top": {"eV_against_the_top_on_the_structures_mesh": 0.0, "parting_C18–H19_Å": 1.39, "bonded": "Mo to 1 Mo and 3 Si; C to 1 Mo; H to 1 Mo; C to 1 Si"}, "after": {"eV_against_the_top_on_the_structures_mesh": -0.57, "parting_C18–H19_Å": 2.37, "bonded": "Mo to 1 Mo and 3 Si; C to 1 Mo; H to 2 Mo; C to 1 Si"}}, "at_the_top": {"bonds_to_the_slab_Å": {"Mo1–Si(s)": [2.45, 2.55, 2.67], "Mo1–Mo(s)": [2.75], "C18–Mo(s)": [2.36], "H19–Mo(s)": [1.83], "C20–Si(s)": [2.02]}, "own_bonds_Å": {"Mo1–C2": 2.38, "Mo1–C4": 2.37, "C2–C4": 1.43, "Mo1–C6": 2.34, "C4–C6": 1.42, "Mo1–C8": 2.3, "C6–C8": 1.43, "Mo1–C10": 2.33, "C2–C10": 1.42, "C8–C10": 1.43, "C12–C14": 1.39, "C14–C16": 1.4, "Mo1–C18": 2.29, "C16–C18": 1.45, "C18–H19": 1.39, "C12–C20": 1.45, "C18–C20": 1.52}, "bader_charge_e": -0.31, "bader_charges_e": {"Mo1": 0.8, "C2": -0.12, "C4": -0.12, "C6": -0.11, "C8": -0.14, "C10": -0.13, "C12": -0.05, "C14": -0.03, "C16": -0.04, "C18": -0.38, "C20": -0.47}, "work_function_eV": {"clean": 5.08, "with_it": 4.16}, "d_band_centre_of_the_bonded_atoms_when_clean_eV": -0.1, "largest_move_of_a_slab_atom_Å": 0.39, "wavenumbers_cm-1": "550i 63 69 73 98 123 146 162 183 202 259 270 326 330 339 359 551 577 585 629 726 757 786 796 807 812 817 820 824 826 843 885 901 903 942 986 997 1026 1041 1049 1060 1082 1103 1124 1219 1241 1284 1343 1353 1388 1400 1414 1416 1438 2960 3086 3110 3126 3127 3134 3142 3149 3155", "structure_Å": "Mo1 0.00 0.00 1.23; C2 -1.54 -0.98 2.75; H3 -2.52 -1.39 2.51; C4 -1.26 0.34 3.21; H5 -1.99 1.15 3.31; C6 0.12 0.42 3.52; H7 0.64 1.30 3.89; C8 0.71 -0.85 3.24; H9 1.75 -1.12 3.36; C10 -0.32 -1.72 2.76; H11 -0.21 -2.77 2.48; C12 2.21 3.51 2.37; H13 2.12 4.52 2.79; C14 3.11 2.53 2.78; H15 3.90 2.65 3.52; C16 2.85 1.35 2.07; H17 3.48 0.45 2.10; C18 1.73 1.51 1.17; H19 2.61 1.46 0.09; C20 1.34 2.96 1.35; H21 0.27 3.21 1.43; Mo(s) 1.35 0.77 -1.04; Si(s) -0.06 -1.41 -0.90; Si(s) -2.26 -0.57 -0.07; Si(s) -1.24 1.74 0.02; Si(s) 1.68 3.48 -0.57"}}, "notes": ["Whatever has over nine atoms other than H is in a wider cell than the rest. Each energy is taken against its own cell's clean slab."], "doubts": ["Some of these results are doubtful; see the notes after them."], "notes_on_the_results": {"doubts": ["MoCp2* moves an atom of the slab by 0.86 Å, so it doesn't simply lie on the face as that was cut."]}, "run_times": ["a search for a fragment's poses with the learned potential PET-MAD (121 atoms): 1,671 s on 16 vCPUs (AMD EPYC).", "a search for a step's saddles with the learned potential PET-MAD (121 atoms): 2,208 s on 16 vCPUs (Intel Xeon).", "rev-vdW-DF2 search for a saddle and its ends in our DFT code, with the learned potential PET-MAD choosing the steps, 2 runs (121 atoms): 1,535 to 2,282 s each on 16 vCPUs (AMD EPYC, Intel Xeon).", "rev-vdW-DF2 relaxation of a slab in our DFT code (100 atoms): 159 s on 16 vCPUs (Intel Xeon).", "rev-vdW-DF2 single point on a slab in our DFT code, with a search for lower electronic states, 3 runs (100 to 121 atoms): 22 to 144 s each on 16 vCPUs (AMD EPYC).", "r²SCAN+rVV10 single point on a slab in our DFT code, with a search for lower electronic states, 2 runs (100 to 121 atoms): 117 to 190 s each on 16 vCPUs (AMD EPYC).", "optB88-vdW single point on a slab in our DFT code, with a search for lower electronic states, 2 runs (100 to 121 atoms): 34 to 104 s each on 16 vCPUs (AMD EPYC, Intel Xeon).", "RPBE single point on a slab in our DFT code, with a search for lower electronic states, 2 runs (100 to 121 atoms): 27 to 50 s each on 16 vCPUs (AMD EPYC, Intel Xeon).", "searches for saddles and their ends with a learned potential, and not DFT (121 atoms): 29 s on one shared H100.", "rev-vdW-DF2 force constants of an adsorbate by finite differences in our DFT code, 4 runs (121 atoms): 655 to 2,537 s each on 16 vCPUs (AMD EPYC, Intel Xeon)."]}